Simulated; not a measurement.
{"conductor": "Ta2N (anti-CdI2 type)", "space_group": "P-3m1 (164)", "shape": "a free-standing wire along [2-1-10]", "atoms_in_the_bare_cut's_repeat": "Ta4N2", "nominal_diameter_nm_at_r²SCAN's_lattice": 0.58, "series": ["The wires of Ta2N (anti-CdI2 type) along [2-1-10]"], "about": "The ballistic conductance counts the channels that are open along the current, with the atoms at rest. It's the most that this perfect periodic structure could pass, with ideal contacts, and isn't a resistivity: a real line conducts far less once it's longer than a mean free path, and roughness can scatter its surface's states most.", "method": "Plane-wave PAW DFT in VASP, in r²SCAN, PBEsol and RPBE, at 450 eV, with the datasets N and Ta_pv, about 11 Å of vacuum and no dipole correction. The structure is r²SCAN's, and in PBEsol and RPBE it's scaled evenly to that method's own bulk volume, without being relaxed again. The self-consistent run, which gives the work function, has a Gaussian smearing of 0.06 eV, and k-points that span 60 Å or more. In its fixed potential we took the bands and their slopes at 85 k-points in r²SCAN, on a mesh that is 5 times as fine near the Fermi level. Our own script then continued each level linearly across its cell of that mesh, found the chemical potential at 300 K, and averaged the number of open channels over the electrons' energies. The bulk's values are calculated likewise, along the same direction. The nominal diameter and cross-section are those of a cylinder that holds the conductor's atoms at the bulk's mean volume for an atom. The excess energy is at 0 K, over as much of the bulk crystal as its atoms make. 1 fΩ m² is 10⁻¹⁵ Ω m², and one quantum is 77.5 µS.", "structure_found_by": "Of the round cuts of about this diameter through the crystal, we took the one that breaks the fewest bonds for its girth and keeps near the formula, by a count of bonds and not by DFT. It keeps r²SCAN's bulk lattice along its axis, in the shortest repeat. PBEsol relaxed all its atoms, both as cut and from a shaken start with no symmetry. The shaken one ended no lower, to within 4 meV, so r²SCAN then relaxed the other. Longer repeats and other packings weren't searched, so it needn't be the lowest form, and a real wire might reconstruct or break up. r²SCAN's relaxation has 0.1 eV of smearing, and k-points that span 80 Å or more. With those it also tried a start with parallel moments and one with mixed signs. The cell is 0.410 eV lower with moments, so it was relaxed again with them, and the other methods start from those. Each method's final run also started from larger moments, whose state is taken, with no further relaxation, if it's over 3 meV lower. r²SCAN was also searched again with its final run's settings, from parallel and mixed moments, and the lowest settled state is taken if it's over 3 meV lower, in that method alone and with no further relaxation. Another magnetic order may be lower still.", "tests": "Our sums gave free electrons' exact conductance within 1% in one, two and three dimensions, but they can miscount at a node or a small gap, usually upwards, unless the mesh there is very fine. Several metals' bulk conductances are within about 1% of those that a second code, our DFT code, gave by another method, and CoSi's and CuAl2's within 3%. A finer mesh moved most tested bulks' by at most about 1%. In six wires, of Cu, Ru, Mo, NiAl, CoSi and NbAs, a cutoff of 600 eV, 5 Å more vacuum or denser k-points in the self-consistent run moved r²SCAN's conductance by at most 1.3%, its excess energy by 0.2% and its work function by 0.09 eV (2%). Two other settings matter more. ", "lab_check": "The conductance hasn't been checked against measurements. The work functions missed our check, on 24 clean faces of ten elements, in films of 1.5 nm or more, against Derry, Kern and Worth's recommended values (as arXiv:1902.07811 quotes them). On average r²SCAN's were 0.28 eV (5.9%) off, PBEsol's 0.20 eV (4.2%) and RPBE's 0.41 eV (8.7%), mostly too low, where our mark was 5%. Their changes between faces were 38 to 43% off, against a mark of 35%, though about 89% had the right sign.", "doubts": ["Some of these results are doubtful; see the notes after them."], "results": {"r²SCAN": {"ballistic_conductance_along": {"[2-1-10]": {"in_quanta_of_2e2_over_h": 4.0, "per_area_of_the_cross_section_per_fOhm_m2": 1.19, "the_bulk's_per_fOhm_m2": 0.703, "over_the_bulk's": 1.69, "quanta_with_the_chemical_potential_shifted_by_eV": {"-0.2": 3.97, "-0.1": 4.0, "+0.1": 4.05, "+0.2": 4.95}, "percent_in_the_up_spin": 62, "conductivity_over_the_bulk's_if_all_states_had_one_lifetime": 1.81}}, "density_of_states_at_the_chemical_potential_per_eV_and_atom_of_the_conductor": 0.429, "the_bulk's_density_of_states": 0.38, "work_function_eV": 3.7, "excess_energy_eV_per_atom": 1.726, "excess_energy_per_nominal_surface_J_m2": 2.98, "moments_in_the_atoms'_spheres_muB": {"least": 0.0, "most": 0.57, "sum": 1.24}}, "PBEsol": {"lengths_scaled_by": 0.9957, "ballistic_conductance_along": {"[2-1-10]": {"in_quanta_of_2e2_over_h": 4.77, "per_area_of_the_cross_section_per_fOhm_m2": 1.43, "the_bulk's_per_fOhm_m2": 0.692, "over_the_bulk's": 2.06, "quanta_with_the_chemical_potential_shifted_by_eV": {"-0.2": 3.22, "-0.1": 3.98, "+0.1": 5.8, "+0.2": 6.41}, "percent_in_the_up_spin": 52, "conductivity_over_the_bulk's_if_all_states_had_one_lifetime": 1.88}}, "density_of_states_at_the_chemical_potential_per_eV_and_atom_of_the_conductor": 0.842, "the_bulk's_density_of_states": 0.377, "work_function_eV": 3.76, "excess_energy_eV_per_atom": 1.807, "excess_energy_per_nominal_surface_J_m2": 3.15, "moments_in_the_atoms'_spheres_muB": {"least": 0.0, "most": 0.51, "sum": 1.16}}, "RPBE": {"lengths_scaled_by": 1.009, "ballistic_conductance_along": {"[2-1-10]": {"in_quanta_of_2e2_over_h": 4.12, "per_area_of_the_cross_section_per_fOhm_m2": 1.2, "the_bulk's_per_fOhm_m2": 0.679, "over_the_bulk's": 1.77, "quanta_with_the_chemical_potential_shifted_by_eV": {"-0.2": 3.65, "-0.1": 3.99, "+0.1": 5.49, "+0.2": 6.51}, "percent_in_the_up_spin": 61, "conductivity_over_the_bulk's_if_all_states_had_one_lifetime": 1.8}}, "density_of_states_at_the_chemical_potential_per_eV_and_atom_of_the_conductor": 0.566, "the_bulk's_density_of_states": 0.4, "work_function_eV": 3.59, "excess_energy_eV_per_atom": 1.527, "excess_energy_per_nominal_surface_J_m2": 2.59, "moments_in_the_atoms'_spheres_muB": {"least": 0.0, "most": 0.56, "sum": 1.24}}, "PBEsol+SOC": {"no_result": "It's magnetic in PBEsol, and we added spin–orbit coupling only where there are no moments."}}, "agreement_on_the_conductance_per_area": {"[2-1-10]": {"range_across_methods_as_percent_of_their_mean": 19, "it_is": "above the bulk's in every method"}}, "inside_the_wire": {"about": "In r²SCAN. The shares of the conductance along [2-1-10] weigh each state by its projections on the atoms' spheres, which favour d orbitals.", "a_bond_joins_atoms_of_the_ideal_cut_within_A": 2.61, "percent_of_the_bulk's_bonds_lost": 17, "mean_change_in_a_bond's_length_percent": -0.7, "widest_distance_across_between_nuclei_A": 4.6, "percent_of_atoms_that_lost_a_bond": 67, "percent_of_the_conductance_on_those": 58}, "structure_in_r²SCAN": {"repeat_A": [[3.0754, 0.0, 0.0]], "currents'_directions": {"[2-1-10]": [1.0, 0.0, 0.0]}, "atoms_A": [["N", 0.0, 2.455, 6.812], ["Ta", 1.538, 3.632, 5.876], ["Ta", 0.0, 4.418, 8.067], ["N", 1.538, 5.595, 7.131], ["Ta", 1.538, 2.082, 8.177], ["Ta", 0.0, 5.968, 5.766]], "their_moments_muB": [-0.01, 0.06, 0.06, -0.01, 0.58, 0.58]}, "notes_on_the_results": {"doubts": ["It has moments in r²SCAN, unlike the bulk in these runs. r²SCAN tends to overestimate a metal's moments, so they may be too large or spurious."]}, "run_times": ["r²SCAN relaxation of a bulk crystal, in VASP, 2 runs (3 atoms): 51 to 266 s each on 16 vCPUs (AMD EPYC).", "r²SCAN bands of a bulk crystal, in VASP (3 atoms): 279 s on 32 vCPUs (Intel Xeon).", "PBEsol relaxation of a bulk crystal, in VASP, 2 runs (3 atoms): 14 to 103 s each on 16 vCPUs (AMD EPYC).", "PBEsol bands of a bulk crystal, in VASP (3 atoms): 78 s on 32 vCPUs (AMD EPYC).", "RPBE relaxation of a bulk crystal, in VASP, 2 runs (3 atoms): 65 to 81 s each on 16 vCPUs (AMD EPYC).", "RPBE bands of a bulk crystal, in VASP (3 atoms): 139 s on 32 vCPUs (AMD EPYC).", "PBEsol bands with spin–orbit coupling of a bulk crystal, in VASP (3 atoms): 361 s on 32 vCPUs (Intel Xeon).", "PBEsol relaxation of a wire, in VASP, 2 runs (6 atoms): 53 to 73 s each on 16 vCPUs (AMD EPYC, Intel Xeon).", "r²SCAN relaxation of a wire, in VASP, 2 runs (6 atoms): 300 to 347 s each on 16 vCPUs (Intel Xeon).", "r²SCAN single point of a wire, in VASP, 5 runs (6 atoms): 149 to 578 s each on 16 vCPUs (AMD EPYC, Intel Xeon).", "r²SCAN bands of a wire, in VASP (6 atoms): 889 s on 16 vCPUs (AMD EPYC).", "r²SCAN single point of a bulk crystal, in VASP (3 atoms): 217 s on 16 vCPUs (AMD EPYC).", "PBEsol bands of a wire, in VASP (6 atoms): 311 s on 16 vCPUs (AMD EPYC).", "PBEsol single point of a wire, in VASP (6 atoms): 99 s on 16 vCPUs (AMD EPYC).", "PBEsol single point of a bulk crystal, in VASP (3 atoms): 161 s on 16 vCPUs (AMD EPYC).", "RPBE bands of a wire, in VASP (6 atoms): 272 s on 16 vCPUs (AMD EPYC).", "RPBE single point of a wire, in VASP (6 atoms): 61 s on 16 vCPUs (AMD EPYC).", "RPBE single point of a bulk crystal, in VASP (3 atoms): 141 s on 16 vCPUs (AMD EPYC)."]}